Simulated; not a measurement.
{"formula": "In2SbAs", "space_group": "P-4m2", "property": "thermal expansion", "method": {"name": "the quasi-harmonic approximation to first order (Grüneisen's relation), by finite displacements in r²SCAN+rVV10", "program": "The DFT code for the forces and stresses, with our own scripts for the phonons and their sums", "known_error": "In our test of r²SCAN on 24 metals, mostly elements, the mean coefficient near 300 K was typically 10% from the measured one, and nine in ten were within 27%, while along an axis r²SCAN and PBEsol differed by up to 7 × 10⁻⁶/K in seven metals, and by 17 in a layered one."}, "notes": ["The phonons are frozen waves at 8 special wavevectors, in supercells of up to 24 atoms, with the crystal pulled and pushed by up to 0.8%.", "The modes and the stiffness are kept as at 0 K, so above 300 K a real crystal's coefficient usually rises further than these do.", "The full quasi-harmonic approximation, which lets the crystal soften as it swells and here, as a simplification, takes each frequency as a straight line in the strain, is no surer than the first order.", "The listed modes are at the volume of 0 K, and their Grüneisen parameters are for pressure from all sides. A single mode's is less sure than a group's, above all at a low frequency.", "In a metal the axes are much less sure than their mean.", "Left out are defects, melting and other changes of phase, and any anharmonicity beyond the modes' shift with strain.", "A mean coefficient is over the directions, and at one temperature unless a range is named. The bulk moduli are Reuss's bound. Those at 0 and 300 K are the static lattice's at those temperatures' volumes, so they have only the softening that comes from swelling. The modes are grouped by frequency, and their Grüneisen parameters are weighted by heat capacity. Those, the thermal pressures and any compliances are at the volume of 0 K with zero-point motion, and the mean coefficient is the thermal pressure over three times the modulus there.", "Wavevectors q are in the reciprocal axes of the conventional cell.", "The values leave out spin–orbit coupling."], "caution": "The crystal's structure or ground state is in some doubt; see the notes after the results.", "values": {"mean_linear_expansion_at_300_K_1e-6_per_K": 5.1, "expansion_by_axis_at_300_K_1e-6_per_K": {"a": 5.4, "b": 5.4, "c": 4.7}, "thermal_pressure_by_axis_at_300_K_MPa_per_K": {"a": 0.8, "b": 0.8, "c": 0.78}, "compliances_at_0_K_per_TPa": {"S11 + S12": 14.5, "S13": -8.05, "S33": 22.6}, "mean_linear_expansion_by_temperature_1e-6_per_K": {"100 K": 2.5, "200 K": 4.6, "300 K": 5.1, "400 K": 5.3, "500 K": 5.4, "700 K": 5.5, "1000 K": 5.6, "1300 K": 5.6}, "mean_linear_expansion_from_300_to_1000_K_1e-6_per_K": 5.5, "fully_quasi_harmonic_expansion_at_300_K_1e-6_per_K": 5.3, "mean_gruneisen_parameter_at_300_K": 0.63, "mean_frequency_by_third_of_the_modes_cm-1": {"lowest": 49, "middle": 145, "highest": 197}, "gruneisen_parameter_by_third_of_the_modes": {"lowest": -0.8, "middle": 1.2, "highest": 1.5}, "part_of_mean_expansion_by_third_of_the_modes_1e-6_per_K": {"lowest": -2.3, "middle": 3.4, "highest": 4.0}, "thermal_pressure_at_300_K_MPa_per_K": 0.79, "zero_point_swelling_percent_of_volume": 0.27, "volume_at_300_K_Å3_per_atom": 31.49, "density_at_300_K_g_per_cm3": 5.62, "static_bulk_modulus_GPa": 52, "bulk_modulus_at_0_K_GPa": 51, "bulk_modulus_at_300_K_GPa": 51, "heat_capacity_at_constant_pressure_at_300_K_J_per_K_mol_atoms": 24.0, "specific_heat_at_300_K_J_per_g_K": 0.226, "calculated_wavevectors": [{"at": "q = (1/6, 0, 0)", "percent_of_zone": 7.4, "modes_as_cm-1_and_gruneisen_parameter": [[20, -0.5], [28, 0.0], [45, -2.3], [47, 1.2], [58, -0.8], [151, 1.1], [159, 1.4], [181, 1.39], [184, 1.46], [200, 1.28], [200, 1.65], [213, 1.44]]}, {"at": "q = (1/6, 0, 1/3)", "percent_of_zone": 14.8, "modes_as_cm-1_and_gruneisen_parameter": [[33, -1.2], [37, -0.2], [46, -1.3], [56, -0.5], [80, 1.1], [118, 1.2], [176, 1.4], [180, 1.41], [187, 1.3], [197, 1.49], [200, 1.65], [211, 1.33]]}, {"at": "X", "percent_of_zone": 3.7, "modes_as_cm-1_and_gruneisen_parameter": [[42, -1.2], [47, -0.9], [60, -0.4], [65, 0.1], [111, 1.2], [116, 1.1], [170, 1.48], [175, 1.47], [179, 1.4], [200, 1.68], [205, 1.51], [205, 1.41]]}, {"at": "q = (1/2, 0, 1/3)", "percent_of_zone": 7.4, "modes_as_cm-1_and_gruneisen_parameter": [[37, -1.9], [40, -1.8], [44, -1.1], [45, -1.0], [127, 0.8], [135, 0.8], [172, 1.57], [177, 1.54], [181, 1.38], [199, 1.56], [201, 1.67], [201, 1.43]]}, {"at": "q = (1/3, 1/6, 0)", "percent_of_zone": 14.8, "modes_as_cm-1_and_gruneisen_parameter": [[44, -0.7], [46, -0.7], [56, -0.6], [67, -0.3], [95, 1.2], [134, 1.2], [158, 1.4], [181, 1.49], [182, 1.44], [194, 1.56], [207, 1.56], [208, 1.43]]}, {"at": "q = (1/3, 1/6, 1/3)", "percent_of_zone": 29.6, "modes_as_cm-1_and_gruneisen_parameter": [[41, -1.1], [47, -1.0], [52, -0.3], [63, -0.2], [108, 1.0], [127, 1.0], [167, 1.5], [178, 1.42], [184, 1.48], [194, 1.5], [203, 1.56], [208, 1.52]]}, {"at": "q = (1/2, 1/3, 0)", "percent_of_zone": 7.4, "modes_as_cm-1_and_gruneisen_parameter": [[47, -1.7], [47, -1.8], [51, -1.4], [51, -1.3], [137, 1.3], [141, 1.2], [169, 1.3], [173, 1.29], [183, 1.57], [195, 1.66], [198, 1.6], [204, 1.61]]}, {"at": "q = (1/2, 1/3, 1/3)", "percent_of_zone": 14.8, "modes_as_cm-1_and_gruneisen_parameter": [[49, -1.3], [49, -1.3], [63, -0.4], [65, -0.4], [130, 1.2], [137, 1.1], [163, 1.4], [165, 1.3], [182, 1.63], [197, 1.61], [202, 1.58], [206, 1.61]]}]}, "structure": {"cell": {"a": 4.456, "c": 6.309}, "sites": [["In", "2g", 0, 0.5, 0.2669], ["Sb", "1a", 0, 0, 0], ["As", "1c", 0.5, 0.5, 0.5]], "relaxed_in": "r²SCAN+rVV10", "starting_structure": "an ordered model of a disordered alloy, made by putting other elements into a structure from the Materials Project or the Crystallography Open Database and relaxing it with the learned potential PET-OMat"}, "ground_state": {"method": "r²SCAN+rVV10", "program": "dft", "energy_above_hull_meV_per_atom": 23, "magnetic_order": "none"}, "notes_on_the_results": {"notes": ["As a check, a set that samples the zone more coarsely (3 special wavevectors, in supercells of up to 32 atoms) gives a mean coefficient of 5.3 × 10⁻⁶/K and a mean Grüneisen parameter of 0.64. Along an axis the two sets' coefficients differ by up to 0.9 × 10⁻⁶/K. Both sets were chosen by the learned potentials PET-OMAD and PET-MAD, which give 4.1 and 4.5 × 10⁻⁶/K for the mean coefficient, on structures that the potentials relaxed and DFT didn't.", "In the coarser set of wavevectors, the Grüneisen parameters of the groups of modes differ by up to 0.02, and their mean frequencies by up to 1%.", "Modes with a negative Grüneisen parameter, which stiffen as the crystal swells, take 2.3 × 10⁻⁶/K from the mean coefficient, which is 31% of what the rest adds. In the coarser set that share is 29%. They lie at 47 cm⁻¹ on average, with 61% of their kinetic energy on In.", "In DFT the crystal has no imaginary mode at the wavevectors that were calculated for these numbers, near the volume that zero-point motion gives it. The electrons are smeared by 0.25 eV, which can hide an instability that comes from states near the Fermi level. The crystal is stable throughout the zone in the learned potentials PET-OMAD, PET-MAD and PET-OMat, on structures that the potentials relaxed and DFT didn't.", "A separate calculation of its harmonic spectrum, by frozen waves, found no imaginary mode at its own wavevectors.", "The remaining notes are on the crystal's structure and ground state.", "Another structure of this formula, one from Alexandria in space group I-42d, lies 13 meV per atom below the crystal.", "The ground state's bands, in r²SCAN+rVV10, touch or overlap only slightly, and that functional can close a real gap."]}, "run_times": {"this_property": ["The learned potential PET-OMAD, relaxation, and quasi-harmonic phonons in supercells (4-atom unit cell): 74 s on 4 vCPUs (AMD EPYC).", "The learned potential PET-MAD, relaxation, and quasi-harmonic phonons in supercells (4-atom unit cell): 1.8 min on 4 vCPUs (AMD EPYC).", "The learned potential PET-OMat, relaxation, and quasi-harmonic phonons in supercells (4-atom unit cell): 75 s on 4 vCPUs (AMD EPYC).", "r²SCAN+rVV10 single point, 12 runs (4 atoms, 1,134 k-points): 17 to 30 s each on 4 vCPUs (AMD EPYC), summing to 4.3 min.", "r²SCAN+rVV10 single point, 284 runs: from 8 s (8 atoms, 108 k-points) to 74 s (32 atoms, 30 k-points) on 16 vCPUs (AMD EPYC), summing to 3.0 h.", "Together these used 48 vCPU-hours."]}}